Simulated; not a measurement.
{"formula": "NaBr", "space_group": "Fm-3m", "property": "the elastic constants, and the bulk, shear and Young's moduli", "method": {"name": "small strains, starting from the crystal as relaxed in r²SCAN+D3", "program": "our DFT code", "run_in": "r²SCAN+D3", "as_run": ["Our DFT code strained the relaxed crystal, in r²SCAN+D3."], "in_general": "The cell is strained slightly along each independent direction, its atoms are relaxed, and the elastic constants are read from the stresses, in the ground state's own method and magnetic order. The moduli are Hill's means for a dense polycrystal at 0 K. They say how a perfect crystal gives at first, and nothing of when it yields or breaks. Our DFT code, VASP or ABINIT gives the forces and stresses, and our own scripts fit the constants to them. Outside our DFT code they also relax the atoms, and they correct VASP's stress for its cutoff."}, "notes": ["Our DFT code strained the relaxed crystal, in r²SCAN+D3."], "structure": {"cell": {"a": 5.887}, "sites": [["Na", "4a", 0, 0, 0], ["Br", "4b", 0.5, 0.5, 0.5]], "relaxed_in": "r²SCAN+D3", "starting_structure": "a measured one from the Crystallography Open Database"}, "values": {"bulk_modulus_in_GPa": 24, "shear_modulus_in_GPa": 15, "Young's_modulus_in_GPa": 37}, "notes_on_the_results": {"notes": ["Elastic constants in GPa (atoms relaxed under strains of about 1%): C₁₁ = 54.0, C₁₂ = 9.6, C₄₄ = 11.1.", "A polycrystal, by Hill's mean: bulk modulus 24.4 GPa, shear modulus 14.7 GPa, Young's modulus 36.8 GPa, Poisson's ratio 0.25."]}, "run_times": {"this_calculation": ["Our DFT code, r²SCAN+D3 relaxation in a fixed cell for the elastic constants, 2 runs (2 atoms, 7×7×7 k-mesh, 1 step): 3 s each on 4 vCPUs (Intel Xeon)."]}}